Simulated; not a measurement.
{"formula": "Na4Ga3Si3O12Br", "space_group": "P-43n", "property": "refractive index and optical absorption", "method": {"name": "r²SCAN by independent particles, moved to HSE06's gap, without excitons, local fields, phonons or spin–orbit coupling", "program": "dft", "known_error": "In our tests on 54 crystals with direct gaps over 1.2 eV, it missed the refractive index measured below the gap by 3% on average, while Abbe numbers were about a quarter too high, and absorption near the edge was often only half the measured."}, "notes": ["The remaining notes are on the crystal's structure and ground state.", "The gap in r²SCAN is typically 20 to 30% too narrow, by our tests."], "caution": "Some of these results are doubtful; see the notes after them.", "structure": {"cell": {"a": 9.001}, "sites": [["Na", "8e", 0.181, 0.181, 0.181], ["Ga", "6c", 0.25, 0.5, 0], ["Si", "6d", 0.25, 0, 0.5], ["O", "24i", 0.0696, 0.365, 0.6518], ["Br", "2a", 0, 0, 0]], "relaxed_in": "r²SCAN", "starting_structure": "a calculated one from the Materials Project"}, "values": {"refractive_index_at_long_wavelengths": 1.54, "electronic_permittivity": 2.36, "refractive_index_at_589_nm": 1.55, "abbe_number": 54, "onset_of_direct_absorption_at_1_per_μm_eV": 5.76, "onset_above_band_gap_eV": 0.07, "onset_of_direct_absorption_at_10_per_μm_eV": 6.86, "direct_absorption_at_589_nm_per_μm": 0, "efficiency_of_an_ideal_solar_cell_0.5_μm_thick_by_direct_absorption_percent": 0.0}, "ground_state": {"method": "r²SCAN", "program": "dft", "energy_above_hull_meV_per_atom": 0, "magnetic_order": "none"}, "notes_on_the_results": {"notes": ["Every transition is moved up by 0.88 eV, which makes the least direct gap 5.69 eV, as in HSE06. That is also its band gap.", "The transition across r²SCAN's least direct gap, at Γ, is allowed: its Kane energy 2|p|²/m is 1.36 eV, as a mean over polarisations. That is summed over the 3 transitions within about 0.03 eV of the lowest.", "Up to 13 eV, the mean ε₂, smoothed by 0.1 eV, has peaks of 1.9 at 8.8 eV, 2.2 at 10.5 eV and 2.6 at 12.5 eV.", "Spin–orbit coupling, which is left out, narrows the band gap by 0.10 eV, and may move the onsets by as much.", "The onsets share the error of HSE06's gap. In our tests on crystals other than halides to which it gave 4 to 6 eV, HSE06 missed 14 measured band gaps by 0.4 eV on average, nearly always too narrow, and 28 edges of absorption by as much, either way."]}, "run_times": {"this_property": ["HSE06 single point (46 atoms, 2×2×2 k-mesh): 16 s on 16 vCPUs (AMD EPYC).", "r²SCAN single point with independent-particle optics (46 atoms, 3×3×3 k-mesh, 315 bands, k·p interpolation between the k-points): 62 s on 4 vCPUs (AMD EPYC).", "r²SCAN single point with independent-particle optics (46 atoms, 3×3×3 k-mesh, 1 k-point for the optics, 92 empty bands): 62 s on 4 vCPUs (AMD EPYC).", "Together these used 13 vCPU-minutes."]}}